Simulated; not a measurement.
{"formula": "Ba2LaNpS6", "space_group": "P2_1/c", "property": "electric field gradients and quadrupole couplings", "method": {"name": "r²SCAN+rVV10", "program": "dft", "known_error": "In our tests on 74 crystals, none a known magnet or with a U, 83 quadrupole couplings lay typically 10% from the measured ones, but small ones can be far off, and in four salts with nearly degenerate d orbitals Fe's Mössbauer splittings were mostly 1.6 to 3 times too large."}, "notes": ["The gradients are for atoms at rest. Vzz is the tensor's principal value of largest size. A coupling is the size of eQVzz/h, for the isotope's tabulated quadrupole moment Q (Stone, IAEA, INDC(NDS)-0833, 2021). A site's number counts its element's sites in the structure's order.", "Spin–orbit coupling is left out, which can move the gradients at and beside Np. In our tests it moved some heavy elements' by next to nothing, and Bi's in Bi₂Se₃ by over half.", "The gradients are those of the magnetic state, whose order, uneven filling of the orbitals or slight distortion can give a site a gradient or an asymmetry that the structure's symmetry forbids. Where it makes a site's atoms differ, the largest is given. An NQR line leaves out the hyperfine field of that order, which would split it.", "The remaining notes are on the crystal's structure and ground state.", "A partly filled 5f shell has several states in r²SCAN, and a calculation can end in one that is up to 0.1 eV per atom above the lowest, with another gap and another ranking of the magnetic orders.", "The ground state's moments on neptunium are the spins alone, without the orbital moments that spin–orbit coupling brings. The real moments on neptunium, and their order, may be quite different, or they may vanish.", "r²SCAN puts the filled 5f levels of neptunium too high and the empty ones too low, so the real gap may be much wider than r²SCAN's.", "r²SCAN+rVV10 can choose the wrong magnetic order, or give one to a crystal that really has none."], "caution": "Some of these results are doubtful; see the notes after them.", "structure": {"cell": {"a": 7.263, "b": 7.569, "c": 12.639, "beta": 124.58}, "sites": [["Ba", "4e", 0.2698, 0.0661, 0.7506], ["La", "2a", 0, 0, 0], ["Np", "2d", 0.5, 0, 0.5], ["S", "4e", 0.1632, 0.0278, 0.2619], ["S", "4e", 0.2584, 0.6886, 0.049], ["S", "4e", 0.3656, 0.2121, 0.0528]], "relaxed_in": "r²SCAN+rVV10", "starting_structure": "a calculated one from the Alexandria database"}, "values": {"sites": {"Ba": {"Vzz_1e21_V_per_m2": -5.05, "asymmetry": 0.24, "isotope": "137Ba", "quadrupole_coupling_size_MHz": 28.8, "highest_NQR_line_MHz": 14.5}, "La": {"Vzz_1e21_V_per_m2": 2.1, "asymmetry": 0.89, "Vzz_axis": "at 78° to its shortest bond (to S)", "isotope": "139La", "quadrupole_coupling_size_MHz": 10.5, "highest_NQR_line_MHz": 2.05}, "Np": {"Vzz_1e21_V_per_m2": null}, "S1": {"Vzz_1e21_V_per_m2": 0.84, "asymmetry": 0.7, "isotope": "33S", "quadrupole_coupling_size_MHz": 1.41, "highest_NQR_line_MHz": 0.76}, "S2": {"Vzz_1e21_V_per_m2": -1.65, "asymmetry": 0.84, "isotope": "33S", "quadrupole_coupling_size_MHz": 2.77, "highest_NQR_line_MHz": 1.54}, "S3": {"Vzz_1e21_V_per_m2": -2.09, "asymmetry": 0.06, "isotope": "33S", "quadrupole_coupling_size_MHz": 3.51, "highest_NQR_line_MHz": 1.75}}}, "ground_state": {"method": "r²SCAN+rVV10", "program": "dft", "energy_above_hull_meV_per_atom": 77, "magnetic_order": "antiferromagnetic"}, "notes_on_the_results": {"notes": ["In 10²¹ V/m², Vzz comes out as +6.89 (asymmetry 0.55) at Np. That isn't given as a value, since the f shell may be partly filled, and this calculation can't be relied on for which of its orbitals are filled.", "Where the asymmetry is near 1, Vzz's sign and axis say little."]}, "run_times": {"this_property": ["r²SCAN+rVV10 single point with electric field gradients (40 atoms, 36 k-points, spin-polarised): 4.5 min on 16 vCPUs (Intel Xeon)."]}}